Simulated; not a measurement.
{"formula": "MgCdTe2", "space_group": "Pmn2_1", "property": "piezoelectric response", "method": {"name": "r²SCAN+rVV10, from the Berry phases and stresses of strained cells, the Born charges and the vibrations at Γ, at 0 K, with the response to a field in r²SCAN", "program": "dft", "known_error": "In our tests of r²SCAN on three crystals like wurtzite, d₃₃ was 2 to 20% from the measured one, and a soft crystal's coefficients, or those whose electrons' and atoms' parts largely cancel, can be much further off."}, "notes": ["The coefficients are the independent ones of one domain, in Voigt's notation, with x along a and y in the plane of a and b. e is for a held strain, and d for a free crystal.", "The values leave out spin–orbit coupling.", "The remaining notes are on the crystal's structure and ground state.", "The gap in r²SCAN+rVV10 is typically 20 to 30% too narrow, by our tests.", "With spin–orbit coupling a gap in r²SCAN+rVV10 is usually too narrow, so it needn't be nearer the real one than the gap without."], "caution": "Some of these results are doubtful; see the notes after them.", "values": {"largest_longitudinal_e_C_per_m2": 0.17, "largest_longitudinal_d_pC_per_N": 4.8, "largest_shear_d_pC_per_N": 9.6, "size_of_hydrostatic_d_pC_per_N": 0.6, "largest_longitudinal_g_mV_m_per_N": 59.8, "largest_thickness_coupling_k2_percent": 0.6, "largest_shear_thickness_coupling_k2_percent": 1.4, "largest_clamped_film_e31f_C_per_m2": 0.19, "largest_harvesting_figure_GPa": 0.5, "e_C_per_m2": {"e15": -0.1, "e24": -0.1, "e31": -0.12, "e32": -0.11, "e33": 0.17}, "d_pC_per_N": {"d15": -9.2, "d24": -9.6, "d31": -2.9, "d32": -2.5, "d33": 4.8}, "elastic_constants_GPa": {"C11": 59.0, "C12": 33.9, "C13": 28.4, "C22": 57.4, "C23": 27.6, "C33": 67.7, "C44": 10.6, "C55": 11.1, "C66": 12.3}}, "structure": {"cell": {"a": 4.587, "b": 7.908, "c": 7.498}, "sites": [["Mg", "2a", 0, 0.0815, 0], ["Cd", "2a", 0, 0.4142, 0.4996], ["Te", "2a", 0, 0.0777, 0.372], ["Te", "2a", 0, 0.4134, 0.8768]], "relaxed_in": "r²SCAN+rVV10", "starting_structure": "a calculated one from the Alexandria database"}, "ground_state": {"method": "r²SCAN+rVV10", "program": "dft", "energy_above_hull_meV_per_atom": 3, "magnetic_order": "none"}, "notes_on_the_results": {"notes": ["The longitudinal e is largest in size along c, at +0.17 C/m². Of that, −0.57 comes from the electrons with the atoms held, and +0.74 from the atoms' shifts.", "A plate's most nearly longitudinal thickness vibration has a coupling k² of up to 0.6%, with the plate's normal along c. Along it, the static permittivity with the cell held is 8.8, and the stiffness against stretching is 68 GPa. A shear thickness vibration's k² is up to 1.4%, with the normal along (x, y, z) = (0.52, 0.00, 0.86). Its motion is along (x, y, z) = (0.91, 0.00, −0.42), with an e of 0.13 C/m² in size and a stiffness at zero field of 15.6 GPa. The static permittivity along that normal is 8.7.", "In a film that its substrate holds in the plane, the transverse coefficient e₃₁,f, which is the charge on its faces for a stretch in the plane, is up to 0.19 C/m² in size, with the film's normal along c. With that normal, e₃₁,f is −0.19 C/m² for a stretch along (x, y, z) = (1.00, 0.00, 0.00), against −0.18 for one across that. Of the −0.19, +0.52 comes from the electrons with the atoms held, and −0.71 from the atoms' shifts, to which the vibration at 242 cm⁻¹ (84% Mg and 16% Te, by kinetic energy) gives −0.36. The harvesting figure e₃₁,f²/ε is up to 0.5 GPa, with the normal along c, where the film's relative permittivity is 8.9.", "In size, the largest longitudinal d is 4.8 pC/N, along c. The largest voltage coefficient g of a plate with electrodes on its faces, which is d over the free crystal's permittivity, both along its normal, is 59.8 mV m/N, along c. The largest shear coefficient of any cut is 9.6 pC/N in size, with the field along b, and the shear in a plane that contains the field. The hydrostatic coefficient, which is the polarisation that an equal pressure on all sides gives, is 0.6 pC/N in size. For a field along the polar axis, in whichever sense gives the larger result, the least of the three principal strain coefficients is −2.9 pC/N.", "The electrons' and the atoms' parts largely cancel, so e and the figures that follow from it are rough."]}, "run_times": {"this_property": ["r²SCAN+rVV10 finite-difference Γ-point phonons with their ground state (8 atoms, 54 k-points): 45 s on 16 vCPUs (AMD EPYC).", "r²SCAN DFPT permittivity and Born charges with their ground state (8 atoms, 54 k-points, further k-points of its own for the field's response): 40 s on 16 vCPUs (AMD EPYC).", "r²SCAN+rVV10 single point with Berry-phase polarisation, 7 runs (8 atoms, 96 k-points): 67 to 92 s each on 4 vCPUs (AMD EPYC), summing to 8.9 min.", "Together these used 58 vCPU-minutes."]}}